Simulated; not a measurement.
{"formula": "Sn3GeTe4", "space_group": "R3m", "property": "electronic permittivity and Born charges", "method": {"name": "HSE06 perturbation theory, with the ions held, on the structure from r²SCAN+rVV10", "program": "dft", "known_error": "In our tests of HSE06 on 19 crystals without moments, the electronic permittivity was typically 2% from the measured one, and at worst 35% too low."}, "notes": ["The structure's stability wasn't tested in HSE06.", "The remaining notes are on the crystal's structure and ground state.", "The ground state's two gaps alone don't show whether spin–orbit coupling has inverted the bands.", "With spin–orbit coupling a gap in r²SCAN+rVV10 is usually too narrow, unless the bands are inverted, so it needn't be nearer the real one than the gap without."], "caution": "Some of these results are doubtful; see the notes after them.", "values": {"electronic_permittivity": null, "refractive_index": null, "principal_refractive_indices": null, "birefringence": null, "reflectance_below_the_gap": null, "electronic_polarisability_Å3_per_formula_unit": null, "electronic_permittivity_tensor": null, "born_charges_e": null}, "structure": {"cell": {"a": 8.819, "c": 11.111}, "sites": [["Sn", "9b", 0.1669, 0.8331, 0], ["Ge", "3a", 0, 0, 0.6442], ["Te", "3a", 0, 0, 0.1822], ["Te", "9b", 0.1613, 0.8387, 0.518]], "relaxed_in": "r²SCAN+rVV10", "starting_structure": "an ordered model of a disordered alloy, made by putting other elements into a structure from the Materials Project or the Crystallography Open Database and relaxing it with the learned potential PET-OMat"}, "ground_state": {"method": "r²SCAN+rVV10", "program": "dft", "energy_above_hull_meV_per_atom": 19, "magnetic_order": "none"}, "notes_on_the_results": {"notes": ["The numbers that follow are only as calculated, and are too unsure to count as results. The response to a field didn't converge with the k-points of our usual mesh, and no finer one was run.", "Electronic permittivity ε∞, with the ions held: 27.38 in the plane of a and b and 24.91 along c, with a mean of 26.55. Well below the gap and above the vibrations, the mean gives a refractive index of 5.153, and the birefringence is 0.241, with the lower index for a field along c.", "Born charges in e, as means over directions: Sn +6.43 (principal values +5.78, +6.41 and +7.09), Ge +3.44 (principal values +1.66, +4.34 and +4.34), Te1 −6.44, Te2 −5.43 (principal values −6.59, −6.14 and −3.56).", "Where the gap without exact exchange is narrow or closed, as it is here, HSE06's electronic permittivity can be far off.", "Spin–orbit coupling more than halves the gap in r²SCAN+rVV10, so these values, which leave it out, may be far off.", "The remaining notes are on the crystal's structure and ground state.", "In r²SCAN+rVV10, a gap as narrow as this crystal's is often half the real one, or less."]}, "run_times": {"this_property": ["HSE06 single point (8 atoms, 32 k-points): 22 s on 16 vCPUs (AMD EPYC).", "HSE06 DFPT permittivity and Born charges with their ground state (8 atoms, 32 k-points): 6.0 min on 16 vCPUs (AMD EPYC).", "Together these used 1.7 vCPU-hours."]}}